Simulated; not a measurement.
{"formula": "BaTiS3", "space_group": "Pnma", "property": "relaxed structure and formation energy", "method": {"name": "r²SCAN", "program": "dft", "known_error": "On compounds other than oxides and halides in our tests, it missed measured formation enthalpies by 0.06 eV per atom and volumes by 1.6% on average. Its competing phases and elements may have used any of our builds. Put on one zero, their energies agreed within 0.13 meV per atom in nine of ten, but about one magnetic run in fifty ended in another state."}, "notes": ["A learned potential took the relaxation's first steps, and DFT finished it. No distortion of lower symmetry was looked for, except any that an order of spins or orbitals brings, so the crystal may be unstable against one.", "The hull is built from a list of measured and predicted phases of these elements, in the same method. Most of those were relaxed by a learned potential and then loosely by DFT, which in a few left the potential's cell as it was.", "In our tests the cohesive energies of 22 transition metals missed by 0.4 eV per atom on average, and a compound carries its elements' errors in proportion.", "A label such as S1 counts that element's sites, in the structure's order.", "The formation energy is relative to bcc Ba, ω-Ti (lower in r²SCAN than its usual form) and orthorhombic S₈."], "caution": "Some of these results are doubtful; see the notes after them.", "structure": {"cell": {"a": 6.794, "b": 9.611, "c": 6.859}, "sites": [["Ba", "4c", 0.0149, 0.25, 0.4982], ["Ti", "4a", 0, 0, 0], ["S", "4c", 0.001, 0.25, 0.9577], ["S", "8d", 0.2339, 0.522, 0.7349]], "relaxed_in": "r²SCAN", "before_relaxation": {"source": "a calculated one from the Alexandria database", "space_group": "Pnma", "cell": {"a": 6.814, "b": 9.637, "c": 6.898}, "sites": [["Ba", "4c", 0.005, 0.25, 0.4991], ["Ti", "4a", 0, 0, 0], ["S", "4c", 0.0004, 0.25, 0.9586], ["S", "8d", 0.245, 0.5213, 0.7455]]}}, "values": {"formation_energy_eV_per_atom": -1.898, "energy_above_hull_meV_per_atom": 54, "cohesive_energy_eV_per_atom": 5.01, "band_gap_eV": 0.24, "gap_is_direct": false, "least_direct_gap_eV": 0.29, "density_g_per_cm3": 4.17, "volume_Å3_per_atom": 22.39, "magnetic_order": "none", "dimensions_of_bonding": 3, "is_polar": false, "nearest_neighbours_Å": {"Ti–S": 2.42, "Ba–S": 3.15}, "neighbours": {"Ba": "12 S at 3.15 to 3.72 Å [BaS₁₂ cuboctahedron]", "Ti": "6 S (4 at 2.42 and 2 at 2.43 Å) [TiS₆ octahedron]", "S1": "2 Ti at 2.42 Å (166° apart) and 4 Ba at 3.15 to 3.71 Å", "S2": "2 Ti at 2.42 and 2.43 Å (168° apart) and 4 Ba at 3.20 to 3.72 Å"}, "lowest_mixture_of_other_formulas": [{"formula": "Ba2TiS4", "space_group": "Pnma", "share_of_atoms": 0.7, "formation_energy_eV_per_atom": -2.123, "structure_is_from": "the Materials Project"}, {"formula": "TiS2", "space_group": "P-3m1", "share_of_atoms": 0.3, "formation_energy_eV_per_atom": -1.498, "structure_is_from": "the Materials Project"}], "energy_above_that_mixture_meV_per_atom": 38}, "measured": ["Measured on BaTiS3 (quasi-1D hexagonal, P63cm): band gap 0.28 eV (optical absorption).", "Measured on BaTiS3 (hexagonal, P63cm): band gap 0.3 eV (approximate value).", "Measured on BaTiS3 (quasi-1D hexagonal, P63cm): band gap 0.35 eV (polarised infrared transmission).", "Measured on BaTiS3 (hexagonal room-temperature phase, P63cm): band gap 0.3 eV (300 K, scanning tunnelling spectroscopy).", "Measured on BaTiS3 (P63/mmc): volume 22.92 Å³/atom (diffraction)."], "notes_on_the_results": {"notes": ["With a gap as narrow as this crystal's, r²SCAN can put the wrong valley lowest, as it does in Ge.", "Through its 12 S, Ba shares faces with 6 Ba and 8 Ti, and corners with 12 Ba. Through its 6 S, Ti shares faces with 8 Ba, and corners with 6 Ti (Ti–S–Ti 166 to 168°).", "The crystal lies 54 meV per atom above another structure of this formula, one from Alexandria in space group Cc. That structure has a formation energy of −1.951 eV per atom and 23.7 Å³ per atom, and is listed with 10 atoms in its primitive cell. On its own mesh of k-points, that structure's gap is 0.7 eV in r²SCAN (a full calculation, which looks between those k-points, may find it up to 1 eV narrower, or closed).", "Another structure of this formula, one from the Materials Project in space group P6_3/mmc, lies 40 meV per atom below the crystal.", "The relaxed crystal is itself among the listed phases, one built by analogy with a form of BaHfS₃.", "No moments survive from a start with parallel spins.", "The band gap is indirect, from a point near k = (0, 0.37, 0) to Γ. At their nearest, the two edges' k-points lie 0.24 Å⁻¹ apart. The least direct gap lies at Γ. Here k is in the reciprocal axes of the conventional cell.", "In r²SCAN, a gap as narrow as this crystal's is often half the real one, or less."]}, "run_times": {"relaxation_and_ground_state": ["The learned potential PET-MAD, first guess at the structure, which DFT may not use (20 atoms): 12 s on 4 vCPUs (Intel Xeon).", "r²SCAN single point, 4 runs (20 atoms): from 19 s (36 k-points, light settings) to 35 s (24 k-points, spin-polarised) on 4 vCPUs (Intel Xeon), summing to 2.0 min.", "r²SCAN single point (20 atoms, 128 k-points): 30 s on 16 vCPUs (Intel Xeon).", "r²SCAN relaxation (20 atoms, 36 k-points, 6 steps): 15 s on 16 vCPUs (Intel Xeon).", "r²SCAN single point with band energies, 2 runs (20 atoms, 72 k-points): 19 s (bands at 29 k-points) and 24 s (bands at 81 k-points) on 16 vCPUs (Intel Xeon).", "r²SCAN single point with band energies (20 atoms, 72 k-points, bands at 7 k-points): 31 s on 4 vCPUs (Intel Xeon).", "Together these used 34 vCPU-minutes."]}}